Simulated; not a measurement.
{"material": "IrO₂ on BP(001)", "family": "semiconductors under one contact", "design": {"semiconductor": "BP", "face": "(001)", "contact": "IrO2"}, "name": "IrO₂ on BP(001)", "semiconductor": "BP", "semiconductor_face": "(001)", "contact": "IrO2", "contact_structure": "rutile type", "contact_space_group": "P4_2/mnm", "spin": "none, so any magnetic order is left out", "terminating_element": null, "segregated_element": null, "method": "Periodic cells of alternating semiconductor and contact, each with two interfaces and its own orientation of the contact, which takes the strain. The learned potential PET-MAD chose each cell's endings and arrangement. Our DFT code then relaxed all but the semiconductor's middle in r²SCAN (PAW, 480 eV). A barrier joins r²SCAN's Fermi level to the bulk's HSE06 band edges through the electrostatic potential in that middle, with spin–orbit coupling in the valence edge. It and the interface energy are means of the cell's two interfaces. The interface energy is against the bulk semiconductor and the strained contact, whose strain energy is the learned potential's, at the chemical potentials given, which are in the middle of any range that is left free, and against the pure element for any added atoms. That with no reservoir has each cell at the potentials that favour it least, of those that the two crystals allow. A relaxation has settled once its forces are under 0.12 eV/Å and the next step promises under 0.03 eV, or once they are under 0.35 eV/Å and two steps have gained under 0.03 eV.", "check_against_measurements": {"summary": "The calculated electron barriers were compared with 84 published values, for cleanly laid metals and a few silicides on 16 semiconductors, and their difference between two semiconductors under one contact was 0.42 eV off (root mean square), or 0.38 eV without two partly finished cases. Diamond, SiC, GaN and ZnO were then set aside, as their barriers had been 0.6 to 1.2 eV off in separate checks of changing the contact, and on the other eleven it was 0.30 eV off, against 0.58 eV for predicting none, with barriers that were 0.16 eV too low on average, and nearly 0.4 eV on ZnS, ZnTe and CdTe. The difference between two contacts on one III–V crystal was worse than predicting none, and so was that between two nitrides or other such compounds on Si or Ge. On Ge, counting a later comparison, six of the seven contacts that were calculated under 0.35 eV measure 0.49 to 0.60. The ordered alloys, InAs, GaSb, AlSb, AlP, BP, BAs, BeTe, CdSe, the polar faces of CdS, compound contacts on any of these but Si and Ge, hole barriers, interface energies and the effect of changing the face are unchecked.", "properties": {"electron barrier": {"bar": "missed, with an error in a change of 0.42 eV, against a bar of 0.40 and 1.50 for predicting no change, once two partly finished cases are counted", "least_change_taken_as_resolved": "0.45 eV"}}, "failed": {"a barrier's change between two contacts on one III–V crystal": "an error in a change of 0.22 eV, against a bar of 0.40 and 0.17 for predicting no change", "a barrier's change between two nitrides or other such compounds on Si or Ge": "an error in a change of 0.36 eV, against a bar of 0.40 and 0.26 for predicting no change"}}, "notes": ["every interface is clean and at 0 K; the search lets the outer 3 to 4 Å of each crystal mix, which for a reactive metal can take up most or all of the contact, as that may be only 11 Å thick", "the search is short and can miss the lowest arrangement, and the barriers have no image lowering or band bending", "the k-mesh is shifted to leave out the zone's centre, so states at a band's very edge aren't sampled; a negative barrier means that the Fermi level lies in the band, and its size is rough", "VASP supplied the band edges' small steps from the k-mesh to the true extrema, and the spin–orbit shift"], "caution": "Some of these results are doubtful; see the notes after them.", "electron_barrier_eV": 0.07, "hole_barrier_eV": 1.88, "hse06_band_gap_eV": 1.95, "interface_energy_J_per_m2": -2.09, "interface_energy_with_no_reservoir_J_per_m2": -0.6, "values_are": "means over the cells", "cells_without_a_result": 0, "barrier_standard_error_eV": 0.14, "barrier_standard_error_is": "from the 0.14 eV by which such a contact's cells usually scatter", "chemical_potentials_against_the_elements_eV": {"B": -0.48, "P": -0.48, "Ir": -1.42, "O": -0.71}, "cells": [{"contact_face": "(110)", "contact_strains_percent": [1.4, 1.0], "area_angstrom2": 41.1, "formula": "B40Ir16O40P36", "electron_barrier_eV": 0.07, "hole_barrier_eV": 1.88, "interface_energy_J_per_m2": -2.09, "k_mesh": [4, 4, 1], "largest_force_eV_per_angstrom": 0.063, "relaxation_settled": true, "thickest_mixed_layer_angstrom": 0.5, "contact_atoms": 56, "contact_atoms_over_3.6_angstrom_from_the_semiconductors": 29, "structure_from_the_learned_potential": {"lattice_angstrom": [[6.409, 0.0, 0.0], [0.0, 6.409, 0.0], [-1.52, 0.939, 36.095]], "species": ["O", "O", "O", "Ir", "Ir", "Ir", "O", "O", "Ir", "O", "O", "O", "O", "O", "B", "B", "O", "B", "B", "O", "P", "P", "P", "P", "B", "B", "B", "B", "P", "P", "P", "P", "B", "B", "B", "B", "P", "P", "P", "P", "B", "B", "B", "B", "P", "P", "P", "P", "B", "B", "B", "B", "P", "P", "P", "P", "B", "B", "B", "B", "P", "P", "P", "P", "B", "B", "B", "B", "P", "P", "P", "P", "B", "B", "B", "B", "P", "P", "P", "P", "B", "B", "B", "B", "P", "P", "P", "P", "B", "B", "O", "O", "B", "B", "O", "O", "O", "O", "O", "O", "Ir", "Ir", "Ir", "Ir", "O", "O", "O", "O", "O", "O", "O", "O", "Ir", "Ir", "O", "O", "Ir", "Ir", "O", "O", "O", "O", "O", "O", "Ir", "Ir", "O", "O", "Ir", "Ir", "O", "O"], "cartesian_positions_angstrom": [[4.829, 3.121, -15.982], [1.589, 3.121, -15.982], [3.21, 1.155, -14.848], [4.805, 6.337, -14.85], [1.618, 6.338, -14.85], [3.211, 3.13, -14.818], [3.211, 5.106, -14.871], [6.414, 1.14, -14.802], [6.415, 3.119, -14.753], [0.006, 5.109, -14.781], [1.563, 3.128, -13.358], [4.856, 3.131, -13.354], [1.763, 6.276, -12.868], [4.658, 6.272, -12.868], [1.967, 3.605, -12.195], [4.447, 3.602, -12.19], [3.207, 4.152, -12.093], [1.13, 0.322, -11.847], [5.287, 0.322, -11.846], [6.413, 1.138, -11.778], [1.555, 3.714, -10.221], [4.859, 3.713, -10.219], [1.569, 5.981, -10.08], [4.843, 5.98, -10.08], [3.207, 3.318, -9.161], [6.413, 3.287, -9.118], [3.206, 6.337, -9.07], [0.002, 6.309, -8.977], [3.207, 1.637, -8.075], [6.41, 1.62, -8.034], [3.207, 4.8, -7.848], [6.411, 4.775, -7.805], [4.802, 1.622, -6.876], [1.61, 1.623, -6.878], [1.612, 4.792, -6.734], [4.801, 4.792, -6.734], [1.607, 0.026, -5.681], [1.612, 3.18, -5.657], [4.805, 0.026, -5.68], [4.8, 3.18, -5.657], [3.206, 3.189, -4.523], [3.206, 0.016, -4.539], [6.41, 3.191, -4.532], [6.411, 0.017, -4.543], [3.205, 4.807, -3.399], [3.205, 1.602, -3.399], [6.409, 4.807, -3.399], [6.409, 1.602, -3.399], [4.807, 1.602, -2.266], [4.807, 4.807, -2.266], [1.602, 1.602, -2.266], [1.602, 4.807, -2.266], [4.807, 3.205, -1.133], [4.807, 0.0, -1.133], [1.602, 3.205, -1.133], [1.602, 0.0, -1.133], [0.0, 0.0, 0.0], [0.0, 3.205, 0.0], [3.205, 0.0, 0.0], [3.205, 3.205, 0.0], [0.0, 1.602, 1.133], [0.0, 4.807, 1.133], [3.205, 1.602, 1.133], [3.205, 4.807, 1.133], [1.602, 4.807, 2.266], [1.602, 1.602, 2.266], [4.807, 4.807, 2.266], [4.807, 1.602, 2.266], [1.602, 0.0, 3.399], [1.602, 3.205, 3.399], [4.807, 0.0, 3.399], [4.807, 3.205, 3.399], [3.207, 3.205, 4.548], [3.203, 0.003, 4.522], [0.002, 3.205, 4.548], [-0.001, 0.003, 4.522], [3.256, 4.832, 5.676], [3.144, 1.58, 5.662], [0.052, 4.832, 5.676], [-0.061, 1.58, 5.662], [4.724, 1.556, 6.803], [1.519, 1.557, 6.802], [1.691, 4.886, 6.834], [4.895, 4.886, 6.834], [1.35, 3.218, 7.772], [4.555, 3.218, 7.772], [4.87, 0.04, 8.075], [1.665, 0.041, 8.074], [6.408, 3.723, 9.024], [3.203, 3.723, 9.024], [2.191, 2.832, 9.176], [5.396, 2.832, 9.176], [0.094, 6.307, 9.3], [3.298, 6.307, 9.3], [0.105, 4.822, 9.804], [3.31, 4.822, 9.804], [3.302, 0.772, 10.414], [0.098, 0.772, 10.414], [1.684, 3.0, 11.731], [4.888, 3.0, 11.73], [4.899, 0.988, 11.76], [1.694, 0.988, 11.761], [3.286, 4.246, 11.878], [0.081, 4.246, 11.878], [1.688, 5.446, 11.951], [4.893, 5.446, 11.95], [3.294, 1.064, 12.965], [0.089, 1.064, 12.965], [0.084, 4.04, 13.785], [3.289, 4.04, 13.785], [1.688, 2.13, 14.98], [4.892, 2.13, 14.983], [0.088, 0.913, 14.935], [3.292, 0.913, 14.934], [1.689, 6.087, 14.905], [4.894, 6.087, 14.908], [1.688, 4.104, 14.98], [4.892, 4.104, 14.98], [0.086, 4.126, 16.186], [3.289, 4.127, 16.186], [0.088, 0.859, 16.893], [3.289, 0.859, 16.892], [1.688, 5.306, 18.145], [4.893, 5.307, 18.134], [0.084, 4.083, 18.136], [3.293, 4.083, 18.136], [1.689, 2.855, 18.122], [4.894, 2.853, 18.112], [1.69, 0.874, 18.105], [4.894, 0.875, 18.1], [0.079, 0.881, 19.297], [3.3, 0.881, 19.297]]}, "structure_relaxed_in_r2scan": {"lattice_angstrom": [[6.409, 0.0, 0.0], [0.0, 6.409, 0.0], [-1.505, 0.919, 36.093]], "species": ["O", "O", "O", "Ir", "Ir", "Ir", "O", "O", "Ir", "O", "O", "O", "O", "O", "B", "B", "O", "B", "B", "O", "P", "P", "P", "P", "B", "B", "B", "B", "P", "P", "P", "P", "B", "B", "B", "B", "P", "P", "P", "P", "B", "B", "B", "B", "P", "P", "P", "P", "B", "B", "B", "B", "P", "P", "P", "P", "B", "B", "B", "B", "P", "P", "P", "P", "B", "B", "B", "B", "P", "P", "P", "P", "B", "B", "B", "B", "P", "P", "P", "P", "B", "B", "B", "B", "P", "P", "P", "P", "B", "B", "O", "O", "B", "B", "O", "O", "O", "O", "O", "O", "Ir", "Ir", "Ir", "Ir", "O", "O", "O", "O", "O", "O", "O", "O", "Ir", "Ir", "O", "O", "Ir", "Ir", "O", "O", "O", "O", "O", "O", "Ir", "Ir", "O", "O", "Ir", "Ir", "O", "O"], "cartesian_positions_angstrom": [[4.82, 3.133, -16.017], [1.591, 3.133, -16.017], [3.206, 1.182, -14.86], [4.802, 6.358, -14.868], [1.611, 6.358, -14.869], [3.205, 3.164, -14.851], [3.207, 5.146, -14.882], [6.411, 1.15, -14.808], [6.41, 3.13, -14.806], [0.002, 5.125, -14.803], [1.576, 3.169, -13.408], [4.835, 3.17, -13.409], [1.753, 6.302, -12.881], [4.662, 6.302, -12.88], [1.978, 3.644, -12.251], [4.433, 3.645, -12.252], [3.205, 4.207, -12.073], [1.13, 0.382, -11.873], [5.283, 0.382, -11.873], [6.411, 1.193, -11.778], [1.555, 3.7, -10.251], [4.856, 3.701, -10.253], [1.569, 6.012, -10.106], [4.839, 6.012, -10.106], [3.206, 3.309, -9.191], [6.408, 3.287, -9.142], [3.205, 6.336, -9.08], [-0.001, 6.315, -8.998], [3.205, 1.631, -8.068], [6.41, 1.618, -8.033], [3.204, 4.798, -7.872], [6.41, 4.78, -7.832], [4.803, 1.621, -6.881], [1.608, 1.622, -6.88], [1.61, 4.789, -6.752], [4.8, 4.788, -6.753], [1.606, 0.023, -5.69], [1.609, 3.183, -5.664], [4.803, 0.022, -5.69], [4.8, 3.182, -5.665], [3.205, 3.19, -4.528], [3.204, 0.013, -4.544], [6.409, 3.19, -4.535], [6.409, 0.014, -4.546], [3.205, 4.807, -3.399], [3.205, 1.602, -3.399], [6.409, 4.807, -3.399], [6.409, 1.602, -3.399], [4.807, 1.602, -2.266], [4.807, 4.807, -2.266], [1.602, 1.602, -2.266], [1.602, 4.807, -2.266], [4.807, 3.205, -1.133], [4.807, 0.0, -1.133], [1.602, 3.205, -1.133], [1.602, 0.0, -1.133], [0.0, 0.0, 0.0], [0.0, 3.205, 0.0], [3.205, 0.0, 0.0], [3.205, 3.205, 0.0], [0.0, 1.602, 1.133], [0.0, 4.807, 1.133], [3.205, 1.602, 1.133], [3.205, 4.807, 1.133], [1.602, 4.807, 2.266], [1.602, 1.602, 2.266], [4.807, 4.807, 2.266], [4.807, 1.602, 2.266], [1.602, 0.0, 3.399], [1.602, 3.205, 3.399], [4.807, 0.0, 3.399], [4.807, 3.205, 3.399], [3.207, 3.207, 4.552], [3.202, -0.003, 4.526], [0.002, 3.207, 4.552], [-0.002, -0.002, 4.525], [3.245, 4.832, 5.689], [3.152, 1.58, 5.666], [0.041, 4.833, 5.688], [-0.052, 1.58, 5.666], [4.737, 1.56, 6.808], [1.532, 1.56, 6.808], [1.676, 4.881, 6.853], [4.88, 4.881, 6.852], [1.368, 3.21, 7.792], [4.574, 3.209, 7.792], [4.872, 0.044, 8.092], [1.668, 0.044, 8.092], [6.442, 3.708, 9.084], [3.238, 3.709, 9.082], [2.194, 2.847, 9.186], [5.399, 2.846, 9.185], [0.113, 6.322, 9.343], [3.318, 6.322, 9.344], [0.124, 4.845, 9.794], [3.33, 4.845, 9.793], [3.322, 0.795, 10.427], [0.115, 0.794, 10.427], [1.703, 2.983, 11.734], [4.907, 2.984, 11.731], [4.918, 0.975, 11.792], [1.714, 0.973, 11.791], [3.308, 4.229, 11.871], [0.103, 4.229, 11.871], [1.711, 5.432, 11.944], [4.916, 5.433, 11.938], [3.314, 1.038, 12.992], [0.109, 1.039, 12.992], [0.102, 4.013, 13.782], [3.308, 4.013, 13.782], [1.707, 2.109, 15.004], [4.912, 2.111, 15.004], [0.106, 0.894, 14.948], [3.31, 0.894, 14.948], [1.708, 6.074, 14.917], [4.913, 6.073, 14.918], [1.705, 4.085, 14.97], [4.91, 4.086, 14.972], [0.104, 4.107, 16.163], [3.305, 4.108, 16.163], [0.102, 0.849, 16.9], [3.303, 0.849, 16.9], [1.704, 5.294, 18.121], [4.908, 5.293, 18.112], [0.099, 4.071, 18.108], [3.307, 4.07, 18.108], [1.703, 2.844, 18.091], [4.908, 2.844, 18.087], [1.702, 0.864, 18.094], [4.907, 0.86, 18.089], [0.091, 0.871, 19.281], [3.314, 0.871, 19.282]]}}], "notes_on_the_results": {"notes": ["at electron barriers under 0.17 eV the Fermi level is inside r²SCAN's own conduction band, whose electrons may hold the barrier up", "a negative interface energy may mean that the two crystals gain by reacting, or may come from where a free chemical potential was put in its range. The barrier is that of the arrangements found, and another search could give a different one", "the search could add or remove atoms at the chemical potentials given, as if from a reservoir, and the interface energy includes what that gained; had the two crystals been their only source, with pure elements left over, the same cells would give −0.60 J/m², or less if those elements reacted in turn"]}, "run_times": ["structure search with the learned potential PET-MAD, 2 runs (123 to 132 atoms): 567 to 683 s each on 16 vCPUs (AMD EPYC).", "r²SCAN relaxation in our DFT code (132 atoms): 126 s on 16 vCPUs (AMD EPYC).", "r²SCAN single point in our DFT code (132 atoms): 342 s on 16 vCPUs (AMD EPYC)."]}